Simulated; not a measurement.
{"formula": "Y2Pt2Si3", "space_group": "Cmcm", "property": "orbital make-up of the electronic states", "method": {"name": "r²SCAN, with Löwdin's projections of the states", "program": "our DFT code", "known_error": "In our tests on 61 crystals, our DFT code and VASP agreed within 0.05 eV on a centre and 1 point on a share nine times in ten, but another choice of orbitals often changes a share by 10 to 60% of itself, and typically moves a centre by 0.1 eV, or by 0.3 for an early metal's d and 0.7 for a metal's p."}, "notes": ["Our DFT code projects the states on free atoms' orbitals, made orthogonal by Löwdin's method, and our own script averages over energy, so counts and shares are approximate.", "A shell's centre is the mean energy of the middle 80% of its filled states, over all its element's atoms, and its marks are the means around their 10% and 90% points. Its count includes its share of the bonds, so a formally empty shell has one too.", "Energies are from the Fermi level, and states are counted down to −12 eV, or −17 for Y 4d and Si 3p. A shell may have gaps between its marks, so its centre is a mean and needn't be a level. Weight in a distant band can pull a mark far out, and the centre too.", "Densities of states are of both spins, and are converged to about 5%, except beside narrow peaks and in dips. Those at the Fermi level are averaged over about 0.1 eV, so beside a steep edge they take in its tail.", "The rest of the states lies in shells that aren't named, such as most elements' outer s, or in no orbital, as between the atoms. Most metals' empty p shells aren't projected on, so their neighbours' counts and shares take in part of that weight.", "The d shell of Y is wide enough to take in part of the neighbours' states, so its weight in the filled states and at the Fermi level can be too high.", "These states are calculated without spin–orbit coupling, which would split Pt 5d."], "structure": {"cell": {"a": 4.159, "b": 17.538, "c": 6.892}, "sites": [["Y", "4c", 0, 0.0549, 0.25], ["Y", "4c", 0, 0.8471, 0.25], ["Pt", "8f", 0, 0.3086, 0.5465], ["Si", "4c", 0, 0.2262, 0.25], ["Si", "8f", 0, 0.4398, 0.072]], "relaxed_in": "r²SCAN", "starting_structure": "a calculated one from the Alexandria database"}, "values": {"filled_shells": {"Y 4d": {"electrons_per_atom": 2.3, "centre_eV": -2.98, "lower_mark_eV": -8.2, "upper_mark_eV": -0.5}, "Pt 5d": {"electrons_per_atom": 9.0, "centre_eV": -4.21, "lower_mark_eV": -6.2, "upper_mark_eV": -2.1}, "Si 3p": {"electrons_per_atom": 2.9, "centre_eV": -3.97, "lower_mark_eV": -7.4, "upper_mark_eV": -1.1}}, "states_at_the_fermi_level_per_eV_per_atom": 0.35, "mean_states_per_eV_per_atom_in_ranges_from_the_fermi_level": {"−1.5 to 0 eV": 0.39, "−0.3 to 0 eV": 0.33, "0 to 0.3 eV": 0.35, "0 to 1.5 eV": 0.32}, "shares_at_the_fermi_level_percent": {"Y 4d": 38, "Si 3p": 28, "Pt 5d": 23, "the rest": 11}, "states_at_the_fermi_level_per_eV_per_atom_of_its_element": {"Y 4d": 0.46, "Pt 5d": 0.28, "Si 3p": 0.23}}, "ground_state": {"method": "r²SCAN", "program": "our DFT code", "energy_above_hull_meV_per_atom": 77, "magnetic_order": "none"}, "notes_on_the_results": {"notes": ["Within 1.5 eV of the Fermi level the density of states, per eV and atom and averaged over about 0.1 eV, is highest (0.58) at the lower end of that range. Within 1.5 eV of the Fermi level it is lowest (0.19) at +0.90 eV."]}, "run_times": {"this_property": ["Our DFT code, r²SCAN single point with density of states (14 atoms, 405 k-points, 2,560-point k-mesh for the density of states): 55 s on 16 vCPUs (AMD EPYC)."]}}